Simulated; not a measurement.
{"formula": "KLi3O2", "space_group": "P2_1/c", "property": "band gap", "method": {"name": "HSE06, without phonons or spin–orbit coupling, but for the values that name the coupling", "program": "dft", "known_error": "In our tests on four oxides of alkali or alkaline-earth metals to which it gave over 4 eV, HSE06 was 1.0 to 1.7 eV narrower than the measured band gap."}, "notes": ["In hindsight, the tests on four oxides probably overstate HSE06's error by about a fifth, since for Li₂O and CaO they set its indirect gap against a measured one that is probably direct. With its direct gaps for those two, HSE06 is about 0.8 to 1.35 eV too narrow."], "values": {"band_gap_eV": 4.79, "gap_type": "direct", "valence_top_at": "Γ", "conduction_bottom_at": "Γ", "least_direct_gap_eV": 4.79, "band_gap_with_spin_orbit_eV": 4.79}, "structure": {"cell": {"a": 6.954, "b": 6.803, "c": 5.797, "beta": 89.73}, "sites": [["K", "4e", 0.0758, 0.1176, 0.2506], ["Li", "4e", 0.3022, 0.6271, 0.2506], ["Li", "4e", 0.4004, 0.5913, 0.6158], ["Li", "4e", 0.4018, 0.1532, 0.5599], ["O", "4e", 0.3122, 0.6442, 0.9328], ["O", "4e", 0.318, 0.1121, 0.895]], "relaxed_in": "r²SCAN", "starting_structure": "a calculated one from the Open Quantum Materials Database"}, "ground_state": {"method": "r²SCAN", "program": "dft", "energy_above_hull_meV_per_atom": 44, "band_gap_eV": 3.92, "magnetic_order": "none"}, "notes_on_the_results": {"notes": ["Spin–orbit coupling doesn't change the gap in r²SCAN on this structure, and so is taken not to change HSE06's."]}, "run_times": {"this_property": ["HSE06 single point with band energies (24 atoms, 24 k-points, bands at 4 k-points): 8 s on 16 vCPUs (AMD EPYC).", "r²SCAN+SOC single point with band energies (24 atoms, 36 k-points, with a search for the band edges over many further k-points): 7 s on 16 vCPUs (AMD EPYC).", "Together these used 4.0 vCPU-minutes.", "Of these, the runs added for a study of the band edges with spin–orbit coupling (methods run: r²SCAN+SOC) used 1.9 vCPU-minutes.", "A calculation may also rest on runs that weren't added for it."]}}